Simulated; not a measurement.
{"formula": "K2NiP2", "space_group": "Cmcm", "property": "band gap", "method": {"name": "HSE06, without phonons or spin–orbit coupling, but for the values that name the coupling", "program": "dft", "known_error": "In our tests on eight compounds of Cr, Fe, Co or Ni without moments, HSE06's gap was always wider than the measured one, by 0.5 to 2.3 eV, about as much as it lay above plain r²SCAN's."}, "notes": ["Coordinates of k are in the reciprocal axes of the conventional cell."], "values": {"band_gap_eV": 1.85, "gap_type": "indirect, but nearly direct", "valence_top_at": "zone-boundary point k = (0, 1, 0)", "conduction_bottom_at": "zone-boundary point k = (0.5, 0.5, 0)", "least_direct_gap_eV": 1.87, "least_direct_gap_at": "zone-boundary point k = (0.5, 0.5, 0)", "band_gap_with_spin_orbit_eV": 1.85}, "structure": {"cell": {"a": 6.407, "b": 13.724, "c": 5.55}, "sites": [["K", "4c", 0, 0.2125, 0.25], ["K", "4c", 0, 0.5843, 0.25], ["Ni", "4a", 0, 0, 0], ["P", "8g", 0.1698, 0.8998, 0.25]], "relaxed_in": "r²SCAN", "starting_structure": "a measured one from the Crystallography Open Database"}, "ground_state": {"method": "r²SCAN", "program": "dft", "energy_above_hull_meV_per_atom": 0, "band_gap_eV": 0.72, "magnetic_order": "none"}, "notes_on_the_results": {"notes": ["Spin–orbit coupling doesn't change the gap in r²SCAN on this structure, and so is taken not to change HSE06's."]}, "run_times": {"this_property": ["HSE06 single point with band energies (10 atoms, 75 k-points, bands at 8 k-points): 23 s on 16 vCPUs (AMD EPYC).", "r²SCAN+SOC single point with band energies (10 atoms, 75 k-points, with a search for the band edges over many further k-points): 12 s on 16 vCPUs (AMD EPYC).", "Together these used 9.3 vCPU-minutes.", "Of these, the runs added for a study of the band edges with spin–orbit coupling (methods run: r²SCAN+SOC) used 3.2 vCPU-minutes.", "A calculation may also rest on runs that weren't added for it."]}}